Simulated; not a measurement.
{"formula": "Mn2Mo3O8", "space_group": "P6_3mc", "property": "band gap", "method": {"name": "HSE06, without phonons or spin–orbit coupling", "program": "dft", "known_error": "In our tests on 44 magnetic insulators of 3d metals, HSE06 missed the measured gap, mostly an edge of absorption, by 0.7 eV on average, and was usually too wide."}, "notes": ["HSE06's band edges were sought on its k-mesh, at points where the ground state's bands lie at or near their edges, and where its own levels pointed to a narrower gap. So a place that symmetry doesn't fix is usually taken from those bands, and is only rough.", "Excitations within a partly filled d shell can absorb light far below this gap.", "Coordinates of k are in the reciprocal axes of the conventional cell.", "The remaining notes are on the crystal's structure and ground state.", "r²SCAN+U can choose the wrong magnetic order, or give one to a crystal that really has none.", "A U works against bonds between atoms of Mo or W, and favours moments in their place: in our tests with r²SCAN, it removed the pairs of MoO₂'s measured structure, and took the real La₂Mo₂O₇ from 9 to 67 meV per atom above the hull. This crystal has such bonds, so its energy above the hull is probably too high."], "caution": "The crystal's structure or ground state is in some doubt; see the notes after the results.", "values": {"band_gap_eV": 2.62, "gap_type": "indirect, but nearly direct", "valence_top_at": "near k = (0.25, 0.25, 0)", "conduction_bottom_at": "L", "least_direct_gap_eV": 2.64, "least_direct_gap_at": "M", "sizes_of_the_largest_moments_within_atomic_spheres_μB": {"Mn": 4.19}}, "measured": ["Measured: ordered moment 4.3 μB (for Mn, 4.2 K, neutron powder diffraction).", "Measured: ordered moment 4.2 μB (for Mn, 2 K, neutron powder diffraction)."], "structure": {"cell": {"a": 5.799, "c": 10.303}, "sites": [["Mn", "2b", "1/3", "2/3", 0], ["Mn", "2b", "1/3", "2/3", 0.4381], ["Mo", "6c", 0.1453, 0.8547, 0.7021], ["O", "2a", 0, 0, 0.0637], ["O", "2b", "1/3", "2/3", 0.8031], ["O", "6c", 0.1644, 0.8356, 0.3159], ["O", "6c", 0.4876, 0.5124, 0.5929]], "relaxed_in": "r²SCAN+U (U = 1.7 eV on Mn and 2.7 eV on Mo)", "starting_structure": "a measured one from the Crystallography Open Database"}, "ground_state": {"method": "r²SCAN+U", "program": "dft", "energy_above_hull_meV_per_atom": 72, "band_gap_eV": 1.98, "magnetic_order": "antiferromagnetic"}, "notes_on_the_results": {"notes": ["The remaining notes are on the crystal's structure and ground state.", "Started from a learned potential's guess instead, DFT relaxes the crystal into another form, with space group P6_3mc and 12.45 Å³ per atom, which is 16 meV per atom lower, and which the energy above the hull doesn't count."]}, "run_times": {"this_property": ["HSE06 single point (26 atoms, 32 k-points, spin-polarised): 60 s on 16 vCPUs (AMD EPYC)."]}}